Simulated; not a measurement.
{"formula": "NiTeO2", "space_group": "P1", "property": "orbital make-up of the electronic states", "method": {"name": "r²SCAN+U (U = 2.4 eV on Ni), with Löwdin's projections of the states", "program": "our DFT code", "known_error": "In our tests on eleven compounds of Cr to Ni, VASP's U, which acts on other orbitals than our DFT code's, gave the d states 1 to 9 points more of the valence edge, in one made the lowest empty state another band's, and moved the d states' centre up by up to 0.4 eV and the anion's p down by up to 0.6 in the five where those were compared, while another choice of orbitals often changes a share by 10 to 60% of itself."}, "notes": ["Our DFT code projects the states on free atoms' orbitals, made orthogonal by Löwdin's method, and our own script averages over energy, so counts and shares are approximate.", "A shell's centre is the mean energy of the middle 80% of its filled states, over all its element's atoms, and its marks are the means around their 10% and 90% points. Its count includes its share of the bonds, so a formally empty shell has one too.", "What a shell has below the lowest energy that is counted, as in the 2s bands of N, O and F, is left out, so its count can be short.", "Energies are from the valence-band top, and states are counted down to −12 eV, or −17 for Te 5s. A shell may have gaps between its marks, so its centre is a mean and needn't be a level. Weight in a distant band can pull a mark far out, and the centre too.", "The U lowers the filled states of the shell that it acts on and raises the empty ones, so these figures depend on its size.", "The shares of the highest filled and the lowest empty state are means over any states that are degenerate with them. Those within 0.3 eV can differ, since a flatter band nearby can outweigh that state.", "The rest of the states lies in shells that aren't named, such as most elements' outer s, or in no orbital, as between the atoms. Most metals' empty p shells aren't projected on, so their neighbours' counts and shares take in part of that weight.", "These states are calculated without spin–orbit coupling, which would split Te 5p.", "The remaining notes are on the crystal's structure and ground state.", "In our tests on oxides of divalent Mn or Ni, the gap in r²SCAN with a U was mostly too narrow, by up to 1.8 eV.", "r²SCAN+U can choose the wrong magnetic order, or give one to a crystal that really has none."], "caution": "The crystal's structure or ground state is in some doubt; see the notes after the results.", "structure": {"cell": {"a": 4.835, "b": 5.254, "c": 5.589, "alpha": 71.31, "beta": 82.61, "gamma": 83.16}, "sites": [["Ni", "1a", 0, 0, 0], ["Ni", "1a", 0.0991, 0.7383, 0.5515], ["Te", "1a", 0.3073, 0.4176, 0.0974], ["Te", "1a", 0.6526, 0.0532, 0.652], ["O", "1a", 0.0189, 0.6035, 0.2592], ["O", "1a", 0.089, 0.3988, 0.8409], ["O", "1a", 0.1999, 0.0575, 0.2625], ["O", "1a", 0.3121, 0.8461, 0.7969]], "relaxed_in": "r²SCAN+U (U = 2.4 eV on Ni)", "starting_structure": "a calculated one from the Alexandria database"}, "values": {"filled_shells": {"Ni 3d": {"electrons_per_atom": 8.3, "centre_eV": -3.67, "lower_mark_eV": -6.0, "upper_mark_eV": -1.8}, "Te 5s": {"electrons_per_atom": 1.6, "centre_eV": -9.97, "lower_mark_eV": -11.2, "upper_mark_eV": -3.5}, "Te 5p": {"electrons_per_atom": 2.9, "centre_eV": -3.02, "lower_mark_eV": -6.6, "upper_mark_eV": -0.4}, "O 2p": {"electrons_per_atom": 5.1, "centre_eV": -4.0, "lower_mark_eV": -7.1, "upper_mark_eV": -1.5}}, "shares_within_0.3_eV_of_the_valence_band_top_percent": {"Te 5p": 58, "O 2p": 26, "Ni 3d": 10, "Te 5s": 2, "the rest": 4}, "shares_within_0.3_eV_of_the_conduction_band_bottom_percent": {"Ni 3d": 60, "Te 5p": 20, "O 2p": 7, "Te 5s": 1, "the rest": 11}, "shares_of_the_highest_filled_state_percent": {"Te 5p": 55, "O 2p": 27, "Ni 3d": 12, "Te 5s": 2, "the rest": 3}, "shares_of_the_lowest_empty_state_percent": {"Ni 3d": 62, "Te 5p": 18, "O 2p": 8, "Te 5s": 1, "the rest": 10}}, "ground_state": {"method": "r²SCAN+U", "program": "our DFT code", "energy_above_hull_meV_per_atom": 215, "magnetic_order": "antiferromagnetic"}, "notes_on_the_results": {"notes": ["The remaining notes are on the crystal's structure and ground state.", "The electrons with a U may settle in several states, and this is the lowest that a search found in this cell."]}, "run_times": {"this_property": ["Our DFT code, r²SCAN+U single point with density of states (16 atoms, 90 k-points, 792-point k-mesh for the density of states, spin-polarised): 4.3 min on 16 vCPUs (AMD EPYC)."]}}